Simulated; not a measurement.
{"material": "Pbcn Mo₂C(111) on P4/nmm InBi(001)", "family": "joints between two conductors", "design": {"substrate": "InBi", "film": "Mo2C", "fit": 1}, "method": "One abrupt interface between two stoichiometric slabs in vacuum, at 0 K, with the film strained to the substrate. Indices are on the axes of each space group's standard setting. Each crystal was relaxed beforehand in r²SCAN+rVV10 in VASP. The learned potential PET-MAD ranked its faces and endings, and with D3 chose the arrangement, and but for magnetic metals and some other magnets set the film's thinning and inner displacements and each slab's far face, which DFT holds as they are. r²SCAN+rVV10 in our DFT code (PAW, 480 eV, dipole correction) relaxed up to 6 Å on each side of the interface, and the same atoms of each slab alone, for up to three pairs of endings. The values are those of the pair with the highest work of separation less the cost of its two cuts, which is the potential's less what the bare slabs gain in DFT.", "check_against_measurements": {"summary": "The works were compared with published values for 30 pairs. The 6 pairs of solid elements, whose values rest on estimated surface energies, were 0.27 J/m² off (root mean square), but the 24 of a metal on a carbide, nitride or boride, mostly measured as liquid drops and then raised by 28% (the median by which the solid metals' calculated surface energies exceed their liquids' measured surface tensions), were 1.3 J/m² too high on average, and their differences hardly beat predicting none (1.15 against 1.26 J/m²). The work functions of 41 faces, nearly all of elements, were 0.31 eV off, and 0.11 eV too low on average. Works between other compounds, and the distance, are unchecked. About a fifth of the library was added after this comparison: most of its magnets, ordered alloys and semimetals, every crystal of over 24 atoms, and those with Pr, Nd or a noble gas.", "properties": {"work of separation": {"bar": "missed, with an error in a change of 1.18 J/m², against a bar of 0.45 and 1.44 for predicting no change", "least_change_taken_as_resolved": "1.45 J/m²"}, "contact potential": {"bar": "missed, with an error in a change of 0.41 eV, against a bar of 0.30 and 0.82 for predicting no change", "least_change_taken_as_resolved": "0.45 eV"}}}, "warnings": ["Nothing tests how far the two crystals would react in time, or whether this interface could be grown. Other faces, endings or oxygen contents can give very different values."], "caution": "Some of these results are doubtful; see the notes after them.", "substrate": {"formula": "InBi", "space_group": "P4/nmm", "lattice_lengths_A": [4.867, 4.867, 5.165], "face": "(001)", "cells_in_the_ending": 1, "outer_planes_before_relaxing": "Bi, In₂ at 1.9 Å", "on_the_relaxed_bare_face": "each element's outermost atom lies at a depth of 0.0 Å for Bi and 1.8 Å for In", "bare_work_function_eV": 4.45}, "film": {"formula": "Mo2C", "space_group": "Pbcn", "lattice_lengths_A": [4.721, 6.046, 5.207], "face": "(111)", "cells_in_the_ending": 1, "outer_planes_before_relaxing": "Mo₂, Mo₂ at 0.9 Å, MoC₂ at 1.3 Å, MoC₂ at 2.0 Å", "on_the_relaxed_bare_face": "each element's outermost atom lies at a depth of 0.0 Å for Mo and 0.9 Å for C", "note": "The lattice lengths are the unstrained crystal's, and the bare levels the strained film's.", "bare_work_function_eV": 4.19}, "fit": "2 cells of Mo₂C(111) on 4 of InBi(001), with [10-1] along [110], in 94.8 Å² and 144 atoms; the film is strained by +0.7% and −4.2% in the plane and +1.8% along its normal", "values": {"work_of_separation_J_per_m2": 2.2, "shortest_distance_across_A": 2.78, "contact_potential_eV": -0.25}, "standard_errors": {}, "definitions": {"work_of_separation_J_per_m2": "The energy to part the interface into two relaxed slabs, with the film still strained.", "shortest_distance_across_A": "The shortest distance between an atom of the substrate and one of the film.", "contact_potential_eV": "The film's work function less the substrate's, on the bare faces that join."}, "search": ["the learned potential PET-MAD, with D3's dispersion, relaxed 30 placings of 3 pairs of endings, and has a work of separation of 2.10 J/m² for this one", "InBi ends, before relaxing and in one cell of its face, in Bi, In₂ at 1.9 Å", "Mo₂C ends, before relaxing and in one cell of its face, in Mo₂, Mo₂ at 0.9 Å, MoC₂ at 1.3 Å, MoC₂ at 2.0 Å"], "other_endings": ["in the same DFT with Mo₂C ending in Mo, Mo₂ at 0.6 Å, MoC₂ at 1.1 Å, MoC₂ at 1.7 Å (the cut goes through a plane of Mo₂, and leaves it partly filled, with Mo), which ranks 0.41 J/m² behind: contact potential −0.46 eV and work of separation 1.69 J/m², with a bare work function of 3.98 eV for Mo₂C and C–Bi nearest across (its joined cell's furthest atom, of Bi, moved 1.48 Å; less sure, for a rearranged joined cell and a slab that may have changed form)"], "bonding": "shortest distance across 2.78 Å (C–Bi, the film's atom first); contacts within 1.17 times their covalent radii and 0.7 Å of both atoms' shortest: Mo–Bi 15.8 per nm² at 2.81–3.42 Å, Mo–In 10.6 per nm² at 2.85–3.33 Å", "structure": {"cell_A": [[4.867, 4.867, 0.0], [-9.735, 9.735, 0.0], [0.0, 0.0, 40.32]], "symbols": "Bi In In Bi Bi In In Bi Bi In In Bi Bi In In Bi Bi In In Bi Bi In In Bi Bi In In Bi Bi In In Bi Bi In In Bi Bi In In Bi Bi In In Bi Bi In In Bi Mo Mo C C Mo Mo C C Mo Mo Mo Mo Mo Mo C C Mo Mo C C Mo Mo Mo Mo Mo Mo C C Mo Mo C C Mo Mo Mo Mo Mo Mo C C Mo Mo C C Mo Mo Mo Mo Mo Mo C C Mo Mo C C Mo Mo Mo Mo Mo Mo C C Mo Mo C C Mo Mo Mo Mo Mo Mo C C Mo Mo C C Mo Mo Mo Mo Mo Mo C C Mo Mo C C Mo Mo Mo Mo", "substrate_atoms": 48, "positions_from_the_learned_potential_A": [[-4.85, 7.31, 6.85], [-4.86, 4.87, 8.64], [-2.42, 7.3, 8.64], [-2.43, 4.87, 10.52], [-4.87, 7.3, 11.84], [-4.87, 4.87, 13.74], [-2.43, 7.3, 13.74], [-2.43, 4.87, 15.64], [-5.73, 7.1, 17.66], [-4.13, 4.62, 18.4], [-2.79, 7.7, 17.88], [-3.04, 6.5, 20.97], [-4.85, 12.18, 6.85], [-4.86, 9.74, 8.64], [-7.29, 7.3, 8.64], [-2.43, 9.74, 10.52], [-4.87, 12.17, 11.84], [-4.87, 9.73, 13.74], [-7.3, 7.3, 13.74], [-2.43, 9.73, 15.64], [-5.22, 11.71, 17.24], [-4.87, 9.76, 19.39], [-7.13, 7.9, 20.36], [-2.09, 9.6, 20.56], [0.01, 2.44, 6.85], [0.0, 0.0, 8.64], [-7.29, 12.17, 8.64], [-7.3, 9.74, 10.52], [0.0, 2.43, 11.84], [0.0, 0.0, 13.74], [2.43, 2.43, 13.74], [-7.3, 9.73, 15.64], [-0.56, 2.09, 17.4], [-8.87, 9.35, 18.33], [2.06, 3.26, 18.4], [-7.37, 11.02, 20.93], [0.01, 7.31, 6.85], [0.0, 4.87, 8.64], [-2.42, 2.44, 8.64], [2.43, 4.87, 10.52], [0.0, 7.3, 11.84], [0.0, 4.87, 13.74], [-2.43, 2.43, 13.74], [2.43, 4.87, 15.64], [-0.06, 6.57, 17.73], [0.37, 4.98, 20.22], [-2.31, 2.6, 19.7], [4.05, 4.39, 20.94], [-2.02, 4.57, 33.47], [-1.78, 7.64, 33.27], [-1.95, 2.53, 33.32], [-3.31, 6.26, 33.43], [-4.76, 4.94, 32.8], [2.79, 5.42, 32.65], [0.09, 7.67, 32.62], [1.21, 4.1, 32.6], [-0.21, 2.65, 32.21], [-0.06, 5.65, 32.04], [1.82, 7.89, 31.53], [-2.79, 5.96, 31.23], [-0.94, 8.14, 30.68], [1.72, 3.8, 30.43], [-0.98, 6.08, 30.23], [0.21, 2.44, 30.19], [3.51, 5.96, 29.99], [-1.03, 4.07, 29.65], [3.53, 3.92, 29.42], [-2.58, 2.72, 29.46], [0.79, 6.21, 29.16], [-3.83, 4.31, 28.94], [-1.98, 6.55, 28.42], [0.68, 2.13, 28.17], [2.54, 4.36, 27.63], [-2.1, 2.46, 27.42], [0.03, 9.62, 27.15], [1.26, 5.96, 27.14], [-0.29, 4.61, 26.94], [0.03, 7.58, 26.58], [-0.31, 2.56, 26.39], [-1.52, 6.22, 26.38], [-3.04, 4.87, 26.11], [-0.36, 0.5, 25.88], [1.47, 2.77, 25.39], [1.69, 5.64, 25.11], [-1.3, 3.01, 24.61], [-1.03, 6.01, 24.35], [3.48, 5.84, 24.1], [-2.54, 4.61, 24.02], [0.71, 8.15, 23.91], [3.48, 3.76, 23.65], [0.67, 6.21, 23.21], [1.9, 2.52, 23.32], [0.45, 1.12, 23.16], [0.63, 4.13, 22.92], [2.47, 6.38, 22.38], [-1.85, 4.1, 22.14], [-4.45, 11.87, 33.47], [-9.08, 10.07, 33.27], [-4.38, 9.83, 33.32], [-5.74, 13.56, 33.43], [-7.2, 12.24, 32.8], [-4.51, 7.85, 32.65], [-7.21, 10.11, 32.62], [-6.09, 6.53, 32.6], [-2.64, 9.95, 32.21], [-7.36, 8.09, 32.04], [-5.48, 10.32, 31.53], [-5.22, 13.26, 31.23], [-8.24, 10.57, 30.68], [-5.58, 6.23, 30.43], [-8.29, 8.52, 30.23], [-2.22, 9.74, 30.19], [-3.79, 8.4, 29.99], [-3.46, 11.37, 29.65], [-3.78, 6.35, 29.42], [-5.02, 10.02, 29.46], [-6.51, 8.64, 29.16], [-6.27, 11.61, 28.94], [-4.41, 13.85, 28.42], [-1.76, 9.43, 28.17], [-4.76, 6.8, 27.63], [-4.53, 9.76, 27.42], [-7.25, 12.04, 27.15], [-6.04, 8.39, 27.13], [-2.72, 11.91, 26.92], [-7.27, 10.0, 26.6], [-2.75, 9.87, 26.37], [-3.95, 13.51, 26.36], [-5.48, 12.15, 26.07], [-2.8, 7.82, 25.88], [-0.97, 10.07, 25.37], [-5.58, 8.07, 25.09], [-3.7, 10.32, 24.54], [-8.33, 8.45, 24.3], [-3.8, 8.26, 24.05], [-4.96, 11.91, 23.97], [-6.59, 10.57, 23.8], [-3.84, 6.17, 23.65], [-6.58, 8.55, 23.24], [-0.48, 9.73, 23.26], [-1.98, 8.38, 23.15], [-1.78, 11.37, 22.88], [-4.81, 8.81, 22.3], [-4.4, 11.4, 22.04]], "relaxed_positions_A": [[-4.85, 7.31, 6.85], [-4.86, 4.87, 8.64], [-2.42, 7.3, 8.64], [-2.43, 4.87, 10.52], [-4.87, 7.3, 11.84], [-4.87, 4.87, 13.74], [-2.43, 7.3, 13.74], [-2.43, 4.87, 15.64], [-5.65, 7.12, 17.61], [-4.1, 4.6, 18.36], [-2.73, 7.75, 17.99], [-3.06, 6.48, 21.01], [-4.85, 12.18, 6.85], [-4.86, 9.74, 8.64], [-7.29, 7.3, 8.64], [-2.43, 9.74, 10.52], [-4.87, 12.17, 11.84], [-4.87, 9.73, 13.74], [-7.3, 7.3, 13.74], [-2.43, 9.73, 15.64], [-5.2, 11.72, 17.3], [-4.78, 9.79, 19.48], [-7.01, 7.85, 20.3], [-1.97, 9.57, 20.61], [0.01, 2.44, 6.85], [0.0, 0.0, 8.64], [-7.29, 12.17, 8.64], [-7.3, 9.74, 10.52], [0.0, 2.43, 11.84], [0.0, 0.0, 13.74], [2.43, 2.43, 13.74], [-7.3, 9.73, 15.64], [-0.54, 2.18, 17.42], [-8.88, 9.41, 18.34], [2.08, 3.3, 18.46], [-7.43, 10.89, 20.95], [0.01, 7.31, 6.85], [0.0, 4.87, 8.64], [-2.42, 2.44, 8.64], [2.43, 4.87, 10.52], [0.0, 7.3, 11.84], [0.0, 4.87, 13.74], [-2.43, 2.43, 13.74], [2.43, 4.87, 15.64], [-0.05, 6.58, 17.71], [0.28, 5.08, 20.27], [-2.28, 2.59, 19.75], [4.05, 4.39, 20.99], [-2.01, 4.61, 33.53], [-1.77, 7.68, 33.33], [-1.94, 2.57, 33.38], [-3.3, 6.3, 33.48], [-4.76, 4.98, 32.86], [2.8, 5.46, 32.71], [0.1, 7.72, 32.67], [1.22, 4.14, 32.66], [-0.2, 2.69, 32.26], [-0.05, 5.7, 32.1], [1.83, 7.93, 31.58], [-2.78, 6.01, 31.29], [-0.93, 8.18, 30.74], [1.73, 3.84, 30.49], [-0.98, 6.13, 30.29], [0.22, 2.48, 30.24], [3.52, 6.01, 30.05], [-1.02, 4.11, 29.71], [3.53, 3.96, 29.48], [-2.58, 2.76, 29.51], [0.8, 6.25, 29.22], [-3.82, 4.35, 29.0], [-1.97, 6.59, 28.48], [0.68, 2.17, 28.23], [2.54, 4.4, 27.67], [-2.1, 2.49, 27.48], [0.04, 9.68, 27.19], [1.25, 6.0, 27.2], [-0.3, 4.65, 26.98], [0.03, 7.63, 26.65], [-0.31, 2.59, 26.45], [-1.53, 6.26, 26.42], [-3.06, 4.89, 26.14], [-0.35, 0.54, 25.93], [1.47, 2.83, 25.42], [1.69, 5.65, 25.15], [-1.31, 3.03, 24.66], [-1.0, 6.0, 24.4], [3.47, 5.86, 24.14], [-2.55, 4.63, 24.05], [0.71, 8.18, 23.96], [3.5, 3.79, 23.7], [0.67, 6.23, 23.21], [1.93, 2.56, 23.31], [0.45, 1.17, 23.22], [0.62, 4.16, 22.94], [2.48, 6.38, 22.41], [-1.82, 4.09, 22.19], [-4.44, 11.92, 33.53], [-9.07, 10.12, 33.33], [-4.38, 9.87, 33.38], [-5.73, 13.6, 33.48], [-7.19, 12.28, 32.86], [-4.5, 7.9, 32.71], [-7.2, 10.15, 32.67], [-6.08, 6.57, 32.66], [-2.63, 9.99, 32.26], [-7.35, 8.13, 32.1], [-5.47, 10.36, 31.58], [-5.21, 13.31, 31.29], [-8.23, 10.61, 30.74], [-5.57, 6.28, 30.49], [-8.28, 8.56, 30.29], [-2.22, 9.78, 30.24], [-3.78, 8.44, 30.05], [-3.45, 11.41, 29.71], [-3.77, 6.4, 29.48], [-5.01, 10.06, 29.51], [-6.51, 8.68, 29.22], [-6.26, 11.65, 29.0], [-4.4, 13.89, 28.48], [-1.75, 9.47, 28.23], [-4.76, 6.84, 27.69], [-4.53, 9.78, 27.47], [-7.25, 12.09, 27.2], [-6.06, 8.43, 27.2], [-2.74, 11.94, 26.99], [-7.27, 10.04, 26.66], [-2.75, 9.89, 26.43], [-3.96, 13.55, 26.41], [-5.49, 12.17, 26.09], [-2.8, 7.84, 25.93], [-0.98, 10.14, 25.4], [-5.6, 8.09, 25.15], [-3.73, 10.33, 24.63], [-8.3, 8.45, 24.37], [-3.83, 8.27, 24.12], [-4.95, 11.93, 24.0], [-6.58, 10.61, 23.84], [-3.83, 6.19, 23.69], [-6.55, 8.57, 23.31], [-0.47, 9.76, 23.27], [-1.99, 8.43, 23.24], [-1.79, 11.42, 22.84], [-4.79, 8.8, 22.34], [-4.26, 11.38, 22.13]], "largest_force_eV_per_A": 0.071}, "notes_on_the_results": {"warnings": ["The joined cell has rearranged, moving an atom of Bi in InBi by 1.7 Å, and another search could end elsewhere.", "The calculated cell of InBi differs in shape from its measured one by over 5%, so the fit and the strains may not be the real crystal's.", "In the joined cell, through much of the slab of InBi, some distances between neighbours have changed by about 0.6 Å beyond any strain, so it may no longer have the structure that is named."]}, "run_times": ["structure search with the learned potential PET-MAD and D3 (144 atoms): 361 s on 16 vCPUs (AMD EPYC).", "r²SCAN+rVV10 relaxation of a slab in our DFT code, 5 runs (48 to 144 atoms): 74 to 744 s each on 16 vCPUs (AMD EPYC, Intel Xeon).", "r²SCAN+rVV10 single point of a slab in our DFT code, 5 runs (48 to 144 atoms): 51 to 329 s each on 16 vCPUs (AMD EPYC, Intel Xeon)."]}